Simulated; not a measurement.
{"formula": "Mg4RuIrSn2", "space_group": "P-6m2", "property": "Mössbauer parameters", "of": {"nucleus": "119Sn"}, "method": {"name": "r²SCAN", "program": "dft", "known_error": "In our tests its isomer shifts missed 27 measured ones by 0.12 mm/s on average, and its splittings were typically a quarter off, and too large for tin(II)."}, "notes": ["The parameters are for atoms at rest. Velocities are for the γ ray of 23.87 keV. The splitting has the sign of eQVzz, for the excited level's tabulated quadrupole moment Q of −132 mb (Stone, IAEA, INDC(NDS)-0833, 2021). A site's number counts its element's sites in the structure's order.", "The isomer shift is against CaSnO₃ or SnO₂, from the density at the nucleus by a straight line that is fitted to the measured shifts of 27 sites. How well it ranks similar crystals hasn't been tested.", "Spin–orbit coupling is left out, which can move the gradients at and beside Ir and Sn. In our tests it moved some heavy elements' by next to nothing, and Bi's in Bi₂Se₃ by over half."], "values": {"sites": {"Sn1": {"isomer_shift_mm_per_s": 1.71, "quadrupole_splitting_mm_per_s": -2.34, "Vzz_1e21_V_per_m2": 28.2, "asymmetry": 0, "Vzz_axis": "along c"}, "Sn2": {"isomer_shift_mm_per_s": 1.65, "quadrupole_splitting_mm_per_s": -2.57, "Vzz_1e21_V_per_m2": 31.0, "asymmetry": 0, "Vzz_axis": "along c"}}, "mean_isomer_shift_mm_per_s": 1.68}, "structure": {"cell": {"a": 4.543, "c": 8.613}, "sites": [["Mg", "2g", 0, 0, 0.3261], ["Mg", "2h", "1/3", "2/3", 0.1735], ["Ru", "1a", 0, 0, 0], ["Ir", "1d", "1/3", "2/3", 0.5], ["Sn", "1e", "2/3", "1/3", 0], ["Sn", "1f", "2/3", "1/3", 0.5]], "relaxed_in": "r²SCAN", "starting_structure": "a calculated one from the Open Quantum Materials Database"}, "ground_state": {"method": "r²SCAN", "program": "dft", "energy_above_hull_meV_per_atom": 21, "magnetic_order": "none"}, "notes_on_the_results": {"notes": ["By Löwdin's projections, Sn1's valence shell holds 1.53 s and 3.38 p electrons, of which the p orbital along the axis of Vzz holds 1.01 electrons, and the two across it 1.18 each on average; Sn2's valence shell holds 1.58 s and 3.43 p electrons, of which the p orbital along the axis of Vzz holds 0.99 electrons, and the two across it 1.22 each on average. These counts move charge from anions to cations, so they compare only between sites with like neighbours, and to about 0.03 electron. In our tests such counts followed large changes of a gradient, but not always those of about 10%. In a few test crystals an s electron was worth about +3.6 mm/s of shift, and a p electron −0.4."]}, "run_times": {"this_property": ["r²SCAN single point with electric field gradients (8 atoms, 3,240 k-points): 15 s on 16 vCPUs (AMD EPYC).", "r²SCAN single point with electric field gradients (8 atoms, 1,568 k-points): 30 s on 4 vCPUs (AMD EPYC).", "r²SCAN single point (8 atoms, 726 k-points): 23 s on 4 vCPUs (AMD EPYC).", "Together these used 7.5 vCPU-minutes."]}}